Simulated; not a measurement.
{"formula": "MnNbF6", "space_group": "Fm-3m", "property": "dielectric response", "method": {"name": "r²SCAN+U (U = 1.7 eV on Mn) finite displacements for the vibrations and the Born charges, by forces and Berry phases, and HSE06 perturbation theory for the electronic permittivity, at 0 K, in its magnetic order and averaged over that order's domains", "program": "dft", "known_error": "In our tests of this method on magnetic insulators in which HSE06 gave a value, most of them with a U, the electronic permittivity was typically 5% from the measured one (12 crystals, whose mean errors reached 10%), and the static one typically 7% (15, many measured at room temperature, whose mean errors reached 21%), but no tested crystal had a moment on a 4d or 5d metal."}, "notes": ["Perturbation theory here doesn't take r²SCAN with spin, so the electronic permittivity is HSE06's, on the same structure.", "The indices and the reflectance, at normal incidence, hold well below the gap and above the vibrations, and the polarisability is by Clausius and Mossotti's relation.", "Tensors have x along a and y in the plane of a and b, and a Born tensor is that of the atom at its site's listed position, with a row for each direction of the field.", "The listed frequencies are harmonic, at Γ and transverse, with each degenerate set given once, and a negative one is imaginary. Stability away from Γ wasn't calculated.", "The remaining notes are on the crystal's structure and ground state.", "r²SCAN+U can choose the wrong magnetic order, or give one to a crystal that really has none."], "caution": "Some of these results are doubtful; see the notes after them.", "values": {"static_permittivity": null, "electronic_permittivity": 2.1, "ionic_permittivity": null, "refractive_index": 1.45, "principal_refractive_indices": [1.451, 1.451, 1.451], "birefringence": 0.0, "reflectance_below_the_gap": 0.034, "electronic_polarisability_Å3_per_formula_unit": 8.8, "static_permittivity_tensor": null, "electronic_permittivity_tensor": [[2.1, 0, 0], [0, 2.1, 0], [0, 0, 2.1]], "born_charges_e": [{"site": "Mn", "mean": 2.71}, {"site": "Nb", "mean": 4.53}, {"site": "F", "mean": -1.21, "tensor": [[-2.48, 0, 0], [0, -0.57, 0], [0, 0, -0.57]]}], "infrared_active_frequencies_cm-1": [173, 273, 520], "permittivity_that_each_adds": null, "other_optical_frequencies_cm-1": [-33, 129, 132, 497, 652], "highest_polar_longitudinal_frequency_cm-1": 656}, "structure": {"cell": {"a": 8.183}, "sites": [["Mn", "4a", 0, 0, 0], ["Nb", "4b", 0.5, 0.5, 0.5], ["F", "24e", 0.2576, 0, 0]], "relaxed_in": "r²SCAN+U (U = 1.7 eV on Mn)", "starting_structure": "a calculated one from the Materials Cloud three-dimensional crystals database, as copied in the data set Massive Atomic Diversity"}, "ground_state": {"method": "r²SCAN+U", "program": "dft", "energy_above_hull_meV_per_atom": 7, "magnetic_order": "antiferromagnetic"}, "notes_on_the_results": {"notes": ["The static permittivity is too unsure to count as a result. A vibration at Γ is imaginary, at 33i cm⁻¹, so in r²SCAN+U the crystal would distort, unless zero-point motion or heat holds it. The ions' response holds only at a minimum. Moving the atoms along the vibration at 33i cm⁻¹ would lower the space group to I4/m, R-3 or C2/m, or further, depending on how its components are combined. As calculated, the static permittivity would be 5.85.", "The lowest optical vibration's kinetic energy is 100% F, and the highest one's 100% F.", "Where the gap without exact exchange is narrow or closed, as it is here, HSE06's electronic permittivity can be far off.", "Whether it has a gap depends on its magnetic state, since it is a metal in at least one other that was tried.", "The structure's symmetry forbids piezoelectricity.", "For comparison, the crystal was relaxed again and calculated wholly in PBEsol, with a U of 3.9 eV on Mn and 3.5 eV on Nb. Its volume there is 0.8% larger. That gives a mean electronic permittivity of 2.23 and a static one of 6.17, with the lowest vibration at 22i cm⁻¹. That relaxation, and any run in PBEsol with phonons or Berry phases, count in this record's times, but not in its values.", "The remaining notes are on the crystal's structure and ground state.", "The crystal lies 7 meV per atom above another structure of this formula, a measured one (COD 1507759) in space group R-3.", "In its magnetic order, a distortion strains the crystal by up to 0.2% and shifts atoms by up to 0.05 Å, which is averaged out in the structure that is given.", "The crystal has moments on Nb, which has no U, and in our tests on such compounds the gap in r²SCAN+U was typically a third of HSE06's."]}, "run_times": {"this_property": ["r²SCAN+U finite-difference Γ-point phonons with their ground state (16 atoms, 150 k-points, spin-polarised): 7.2 min on 16 vCPUs (AMD EPYC).", "r²SCAN+U single point with Berry-phase polarisation, 11 runs (16 atoms, 245 k-points, spin-polarised): 52 s to 2.8 min each on 16 vCPUs, summing to 15 min.", "HSE06 single point (16 atoms, 36 k-points, spin-polarised): 23 s on 16 vCPUs (AMD EPYC).", "HSE06 DFPT permittivity and Born charges with their ground state (16 atoms, 36 k-points, 144-point k-mesh for the field's response in a reduced basis, 2×2×2 k-mesh for the exact exchange in that response, spin-polarised): 37 min on 32 vCPUs (AMD EPYC).", "PBEsol+U single point, 5 runs (16 atoms, spin-polarised): from 6 s (36 k-points) to 8 s (150 k-points) on 4 vCPUs (AMD EPYC), summing to 33 s.", "PBEsol+U search for the lowest filling of the orbitals, 2 runs (16 atoms, 8 k-points, spin-polarised, light settings): 3 to 16 s each on 4 vCPUs (AMD EPYC).", "PBEsol+U relaxation (16 atoms, 36 k-points, spin-polarised, 7 steps): 11 s on 4 vCPUs (AMD EPYC).", "PBEsol+U single point with band energies, 3 runs (16 atoms, 150 k-points, spin-polarised): from 9 s (bands at 66 k-points) to 12 s (bands at 36 k-points) on 16 vCPUs, summing to 31 s.", "PBEsol+U DFPT Γ-point phonons, permittivity and Born charges with their ground state (16 atoms, 64 k-points, 64-point k-mesh for the field's response in a reduced basis, spin-polarised): 5.8 min on 16 vCPUs (AMD EPYC).", "Together these used 27 vCPU-hours."]}}